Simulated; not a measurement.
{"formula": "BaAg(SeO4)2", "space_group": "P-1", "property": "orbital make-up of the electronic states", "method": {"name": "r²SCAN, with Löwdin's projections of the states", "program": "our DFT code", "known_error": "In our tests on 61 crystals, our DFT code and VASP agreed within 0.05 eV on a centre and 1 point on a share nine times in ten, but another choice of orbitals often changes a share by 10 to 60% of itself, and typically moves a centre by 0.1 eV, or by 0.3 for an early metal's d and 0.7 for a metal's p."}, "notes": ["Our DFT code projects the states on free atoms' orbitals, made orthogonal by Löwdin's method, and our own script averages over energy, so counts and shares are approximate.", "A shell's centre is the mean energy of the middle 80% of its filled states, over all its element's atoms, and its marks are the means around their 10% and 90% points. Its count includes its share of the bonds, so a formally empty shell has one too.", "What a shell has below the lowest energy that is counted, as in the 2s bands of N, O and F, is left out, so its count can be short.", "Energies are from the valence-band top, and states are counted down to −12 eV, or −17 for Ba 5p. A shell may have gaps between its marks, so its centre is a mean and needn't be a level. Weight in a distant band can pull a mark far out, and the centre too.", "The shares of the highest filled and the lowest empty state are means over any states that are degenerate with them. Those within 0.3 eV can differ, since a flatter band nearby can outweigh that state.", "The rest of the states lies in shells that aren't named, such as most elements' outer s, or in no orbital, as between the atoms. Most metals' empty p shells aren't projected on, so their neighbours' counts and shares take in part of that weight.", "The empty d shell of Ba is projected on for the shares, and not for the counts.", "The d shell of Ba is wide enough to take in part of the neighbours' states, so its weight in the filled states can be too high.", "These states are calculated without spin–orbit coupling, which would split Ba 5p and Se 4p.", "The remaining notes are on the crystal's structure and ground state.", "r²SCAN can choose the wrong magnetic order, or give one to a crystal that really has none."], "caution": "The crystal's structure or ground state is in some doubt; see the notes after the results.", "values": {"filled_shells": {"Ag 4d": {"electrons_per_atom": 9.4, "centre_eV": -2.5, "lower_mark_eV": -4.5, "upper_mark_eV": -0.6}, "Ba 5p": {"electrons_per_atom": 6.0, "centre_eV": -10.84, "lower_mark_eV": -10.9, "upper_mark_eV": -10.2}, "Se 4p": {"electrons_per_atom": 1.4, "centre_eV": -5.79, "lower_mark_eV": -6.5, "upper_mark_eV": -3.7}, "O 2p": {"electrons_per_atom": 4.9, "centre_eV": -2.77, "lower_mark_eV": -6.4, "upper_mark_eV": -0.9}}, "shares_within_0.3_eV_of_the_valence_band_top_percent": {"O 2p": 60, "Ag 4d": 35, "Ba 5d": 1, "Se 4p": 1, "the rest": 4}, "shares_within_0.3_eV_of_the_conduction_band_bottom_percent": {"Ag 4d": 49, "O 2p": 43, "Se 4p": 1, "Ba 5d": 1, "the rest": 5}, "shares_of_the_highest_filled_state_percent": {"O 2p": 64, "Ag 4d": 32, "Ba 5d": 1, "the rest": 3}, "shares_of_the_lowest_empty_state_percent": {"Ag 4d": 52, "O 2p": 40, "Se 4p": 2, "Ba 5d": 1, "the rest": 5}}, "structure": {"cell": {"a": 5.097, "b": 5.126, "c": 8.134, "alpha": 87.09, "beta": 72.43, "gamma": 61.32}, "sites": [["Ag", "1a", 0, 0, 0], ["Ba", "1g", 0, 0.5, 0.5], ["Se", "2i", 0.4825, 0.7684, 0.2409], ["O", "2i", 0.1607, 0.2617, 0.8198], ["O", "2i", 0.2298, 0.0632, 0.1695], ["O", "2i", 0.354, 0.8341, 0.4548], ["O", "2i", 0.4935, 0.4593, 0.1896]], "relaxed_in": "r²SCAN", "starting_structure": "a calculated one from the Alexandria database"}, "ground_state": {"method": "r²SCAN", "program": "our DFT code", "energy_above_hull_meV_per_atom": 46, "magnetic_order": "antiferromagnetic", "kind_of_order_is_decided_in_this_method": false}, "notes_on_the_results": {"notes": ["The highest energy at which Ba 5p holds most of the states is −10.74 eV, and the next band begins 0.50 eV above that.", "The remaining notes are on the crystal's structure and ground state.", "The crystal's relaxation began in space group R-3 with 12 atoms in the primitive cell, and didn't keep that symmetry.", "The magnetic order is undecided, since the lowest states are too close to rank with confidence.", "Without a U, the gap in r²SCAN of a compound with moments on an open d shell can be several times too narrow."]}, "run_times": {"this_property": ["Our DFT code, r²SCAN single point with density of states, 2 runs (24 atoms, 96 k-points, 672-point k-mesh for the density of states, spin-polarised): 2.1 to 2.2 min each on 16 vCPUs (AMD EPYC).", "Of these, the runs added for the analysis of the shells (methods run: r²SCAN) used 34 vCPU-minutes.", "Of these, the runs added for the analysis of the band edges (methods run: r²SCAN) used 35 vCPU-minutes.", "A calculation may also rest on runs that weren't added for it."]}}